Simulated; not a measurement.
{"formula": "C11H10CuN4O5", "space_group": "P-1", "property": "electric field gradients and quadrupole couplings", "method": {"name": "r²SCAN+rVV10", "program": "dft", "known_error": "In our tests on 74 crystals, none a known magnet or with a U, 83 quadrupole couplings lay typically 10% from the measured ones, but small ones can be far off, and in four salts with nearly degenerate d orbitals Fe's Mössbauer splittings were mostly 1.6 to 3 times too large."}, "notes": ["The gradients are for atoms at rest. Vzz is the tensor's principal value of largest size. A coupling is the size of eQVzz/h, for the isotope's tabulated quadrupole moment Q (Stone, IAEA, INDC(NDS)-0833, 2021). A site's number counts its element's sites in the structure's order.", "The gradients are those of the magnetic state, whose order, uneven filling of the orbitals or slight distortion can give a site a gradient or an asymmetry that the structure's symmetry forbids. Where it makes a site's atoms differ, the largest is given. An NQR line leaves out the hyperfine field of that order, which would split it.", "Our tests had no ²H, and no ¹⁴N in a molecule. Where water or a CH₃, NH₃ or NH₄ group turns, a measured coupling is an average, and can be far smaller.", "The remaining notes are on the crystal's structure and ground state.", "r²SCAN binds monovalent Cu in oxides too weakly against divalent Cu and the metal, by about 0.1 eV for each Cu atom in our test against measurement. So it makes Cu₂O unstable against CuO and Cu, though the real one is stable.", "Without a U, the gap in r²SCAN+rVV10 of a compound with moments on an open d shell can be several times too narrow.", "r²SCAN+rVV10 can choose the wrong magnetic order, or give one to a crystal that really has none."], "caution": "Some of these results are doubtful; see the notes after them.", "values": {"sites": {"Cu": {"Vzz_1e21_V_per_m2": -12.1, "asymmetry": 0.24, "Vzz_axis": "at 87° to its shortest bond (to N)", "isotope": "63Cu", "quadrupole_coupling_size_MHz": 64.4, "highest_NQR_line_MHz": 32.5}, "C1": {"Vzz_1e21_V_per_m2": 2.35, "asymmetry": 0.94}, "C2": {"Vzz_1e21_V_per_m2": 3.45, "asymmetry": 0.13}, "C3": {"Vzz_1e21_V_per_m2": 3.43, "asymmetry": 0.38}, "C4": {"Vzz_1e21_V_per_m2": 3.93, "asymmetry": 0.79}, "C5": {"Vzz_1e21_V_per_m2": 2.62, "asymmetry": 0.9}, "C6": {"Vzz_1e21_V_per_m2": 3.26, "asymmetry": 0.42}, "C7": {"Vzz_1e21_V_per_m2": 3.93, "asymmetry": 0.06}, "C8": {"Vzz_1e21_V_per_m2": 2.18, "asymmetry": 0.19}, "C9": {"Vzz_1e21_V_per_m2": 3.69, "asymmetry": 0.26}, "C10": {"Vzz_1e21_V_per_m2": 2.26, "asymmetry": 0.43}, "C11": {"Vzz_1e21_V_per_m2": 4.09, "asymmetry": 0.51}, "O1": {"Vzz_1e21_V_per_m2": 10.6, "asymmetry": 0.68, "isotope": "17O", "quadrupole_coupling_size_MHz": 6.56, "highest_NQR_line_MHz": 1.83}, "O2": {"Vzz_1e21_V_per_m2": -12.4, "asymmetry": 0.85, "isotope": "17O", "quadrupole_coupling_size_MHz": 7.7, "highest_NQR_line_MHz": 2.09}, "O3": {"Vzz_1e21_V_per_m2": -13.0, "asymmetry": 0.4, "isotope": "17O", "quadrupole_coupling_size_MHz": 8.06, "highest_NQR_line_MHz": 2.35}, "O4": {"Vzz_1e21_V_per_m2": 10.5, "asymmetry": 0.84, "isotope": "17O", "quadrupole_coupling_size_MHz": 6.52, "highest_NQR_line_MHz": 1.77}, "O5": {"Vzz_1e21_V_per_m2": -13.8, "asymmetry": 0.23, "isotope": "17O", "quadrupole_coupling_size_MHz": 8.56, "highest_NQR_line_MHz": 2.54}, "N1": {"Vzz_1e21_V_per_m2": -5.97, "asymmetry": 0.22, "isotope": "14N", "quadrupole_coupling_size_MHz": 2.95, "highest_NQR_line_MHz": 2.38}, "N2": {"Vzz_1e21_V_per_m2": -4.06, "asymmetry": 0.93, "isotope": "14N", "quadrupole_coupling_size_MHz": 2.0, "highest_NQR_line_MHz": 1.97}, "N3": {"Vzz_1e21_V_per_m2": -6.79, "asymmetry": 0.47, "isotope": "14N", "quadrupole_coupling_size_MHz": 3.36, "highest_NQR_line_MHz": 2.91}, "N4": {"Vzz_1e21_V_per_m2": -7.5, "asymmetry": 0.21, "isotope": "14N", "quadrupole_coupling_size_MHz": 3.71, "highest_NQR_line_MHz": 2.97}, "H1": {"Vzz_1e21_V_per_m2": 2.84, "asymmetry": 0.03, "isotope": "2H", "quadrupole_coupling_size_MHz": 0.197, "highest_NQR_line_MHz": 0.149}, "H2": {"Vzz_1e21_V_per_m2": 2.75, "asymmetry": 0.06, "isotope": "2H", "quadrupole_coupling_size_MHz": 0.19, "highest_NQR_line_MHz": 0.145}, "H3": {"Vzz_1e21_V_per_m2": 3.6, "asymmetry": 0.12, "isotope": "2H", "quadrupole_coupling_size_MHz": 0.249, "highest_NQR_line_MHz": 0.194}, "H4": {"Vzz_1e21_V_per_m2": 2.76, "asymmetry": 0.08, "isotope": "2H", "quadrupole_coupling_size_MHz": 0.191, "highest_NQR_line_MHz": 0.147}, "H5": {"Vzz_1e21_V_per_m2": 3.23, "asymmetry": 0.13, "isotope": "2H", "quadrupole_coupling_size_MHz": 0.224, "highest_NQR_line_MHz": 0.175}, "H6": {"Vzz_1e21_V_per_m2": 2.9, "asymmetry": 0.04, "isotope": "2H", "quadrupole_coupling_size_MHz": 0.2, "highest_NQR_line_MHz": 0.152}, "H7": {"Vzz_1e21_V_per_m2": 3.21, "asymmetry": 0.19, "isotope": "2H", "quadrupole_coupling_size_MHz": 0.222, "highest_NQR_line_MHz": 0.177}, "H8": {"Vzz_1e21_V_per_m2": 2.63, "asymmetry": 0.03, "isotope": "2H", "quadrupole_coupling_size_MHz": 0.181, "highest_NQR_line_MHz": 0.138}, "H9": {"Vzz_1e21_V_per_m2": 2.77, "asymmetry": 0.05, "isotope": "2H", "quadrupole_coupling_size_MHz": 0.192, "highest_NQR_line_MHz": 0.146}, "H10": {"Vzz_1e21_V_per_m2": 3.21, "asymmetry": 0.18, "isotope": "2H", "quadrupole_coupling_size_MHz": 0.222, "highest_NQR_line_MHz": 0.176}}}, "structure": {"cell": {"a": 7.25, "b": 7.845, "c": 11.407, "alpha": 80.35, "beta": 88.65, "gamma": 63.17}, "sites": [["Cu", "2i", 0.084, 0.1346, 0.2708], ["C", "2i", 0.0049, 0.8635, 0.1789], ["C", "2i", 0.1006, 0.2411, 0.8373], ["C", "2i", 0.1758, 0.8774, 0.1074], ["C", "2i", 0.1864, 0.3717, 0.3891], ["C", "2i", 0.1866, 0.0232, 0.6591], ["C", "2i", 0.2104, 0.8922, 0.5709], ["C", "2i", 0.2557, 0.2321, 0.7604], ["C", "2i", 0.2657, 0.4925, 0.4136], ["C", "2i", 0.2995, 0.1241, 0.6691], ["C", "2i", 0.3643, 0.3232, 0.2172], ["C", "2i", 0.4052, 0.5149, 0.3352], ["O", "2i", 0.1031, 0.7978, 0.5927], ["O", "2i", 0.162, 0.6144, 0.8596], ["O", "2i", 0.2396, 0.7873, 0.0239], ["O", "2i", 0.2451, 0.9867, 0.1411], ["O", "2i", 0.3239, 0.8811, 0.4875], ["N", "2i", 0.0419, 0.0314, 0.7347], ["N", "2i", 0.2317, 0.287, 0.2923], ["N", "2i", 0.4052, 0.2502, 0.117], ["N", "2i", 0.4573, 0.4309, 0.2398], ["H", "2i", 0.0643, 0.3279, 0.9069], ["H", "2i", 0.0826, 0.338, 0.4469], ["H", "2i", 0.1672, 0.6641, 0.9318], ["H", "2i", 0.2255, 0.5646, 0.49], ["H", "2i", 0.2966, 0.5915, 0.8269], ["H", "2i", 0.3426, 0.3094, 0.7737], ["H", "2i", 0.3574, 0.1509, 0.1045], ["H", "2i", 0.4201, 0.114, 0.6083], ["H", "2i", 0.4788, 0.6031, 0.3516], ["H", "2i", 0.5188, 0.2595, 0.0664]], "relaxed_in": "r²SCAN+rVV10", "starting_structure": "a measured one from the Crystallography Open Database"}, "ground_state": {"method": "r²SCAN+rVV10", "program": "dft", "energy_above_hull_meV_per_atom": 182, "magnetic_order": "antiferromagnetic", "kind_of_order_is_decided_in_this_method": false}, "notes_on_the_results": {"notes": ["By Löwdin's projections, Cu's d orbitals hold 9.31 electrons, and dxy + dx²−y² − (dxz + dyz)/2 − dz² is −0.57, with z along the axis of Vzz. These counts move charge from anions to cations, so they compare only between sites with like neighbours, and to about 0.03 electron. A positive imbalance makes Vzz more positive, but uneven p orbitals, which aren't counted, often outweigh it.", "Where the asymmetry is near 1, Vzz's sign and axis say little.", "The remaining notes are on the crystal's structure and ground state.", "Its volume ends 6% smaller than in the measured structure from which it began. The calculation leaves out thermal and zero-point expansion.", "The magnetic order is undecided, since the lowest states are too close to rank with confidence.", "The gap depends on the order: in r²SCAN+rVV10 and on the same k-points, another state, with a net moment of 1.0 μB per formula unit, has a gap that is 0.05 eV narrower."]}, "run_times": {"this_property": ["r²SCAN+rVV10 single point with electric field gradients (62 atoms, 75 k-points, spin-polarised): 3.4 min on 16 vCPUs (AMD EPYC).", "r²SCAN+rVV10 single point (62 atoms, 75 k-points, spin-polarised): 4.3 min on 16 vCPUs (AMD EPYC).", "Together these used 2.1 vCPU-hours."]}}